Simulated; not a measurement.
{"formula": "RbKSn2Bi2", "space_group": "P3m1", "property": "refractive index and optical absorption", "method": {"name": "r²SCAN with spin–orbit coupling, by independent particles, with the shift that would give HSE06's gap without the coupling, and without excitons, local fields or phonons", "program": "dft", "known_error": "In our tests it missed 15 measured gaps of compounds of Tl, Pb or Bi by 0.4 eV on average, mostly too low, and eight refractive indices were 4% too high."}, "notes": ["Each transition is smeared by 0.1 eV, which limits how well an onset is placed.", "The remaining notes are on the crystal's structure and ground state.", "The ground state's two gaps alone don't show whether spin–orbit coupling has inverted the bands.", "Without spin–orbit coupling, the gap in r²SCAN+rVV10 of a compound of Pb, Bi or Po can be far wider than the real one, as it is in PbTe and Bi₂Te₃."], "caution": "Some of these results are doubtful; see the notes after them.", "structure": {"cell": {"a": 4.511, "c": 13.246}, "sites": [["Rb", "1a", 0, 0, 0], ["K", "1b", "1/3", "2/3", 0.4997], ["Sn", "1c", "2/3", "1/3", 0.3096], ["Sn", "1c", "2/3", "1/3", 0.7966], ["Bi", "1a", 0, 0, 0.6861], ["Bi", "1b", "1/3", "2/3", 0.1991]], "relaxed_in": "r²SCAN+rVV10", "starting_structure": "a calculated one from the Open Quantum Materials Database"}, "values": {"refractive_index_at_long_wavelengths": 4.35, "electronic_permittivity": 19.0, "refractive_index_at_589_nm": 3.8, "refractive_index_at_589_nm_by_polarisation": {"across c": 4.17, "along c": 3.02}, "birefringence_at_long_wavelengths": 0.917, "birefringence_at_589_nm": 1.146, "abbe_number": null, "onset_of_direct_absorption_at_1_per_μm_eV": 0.22, "onset_above_band_gap_eV": 0.09, "onset_of_direct_absorption_at_10_per_μm_eV": 1.18, "direct_absorption_at_589_nm_per_μm": 38, "efficiency_of_an_ideal_solar_cell_0.5_μm_thick_by_direct_absorption_percent": 0.4}, "ground_state": {"method": "r²SCAN+rVV10", "program": "dft", "energy_above_hull_meV_per_atom": 0, "magnetic_order": "none"}, "notes_on_the_results": {"notes": ["Every transition is moved up by 0.02 eV, which without the coupling would make the least direct gap 0.26 eV, as in HSE06. The coupling narrows r²SCAN's least direct gap by 0.05 eV, to 0.18 eV, which the shift makes 0.21 eV. It narrows r²SCAN's band gap by 0.02 eV, and the same change turns the 0.15 eV in HSE06 into 0.13 eV.", "The polarisations' onsets lie close together: their spread, from where one reaches 1 per μm to where all do, is 0.02 eV.", "Up to 7 eV, the mean ε₂, smoothed by 0.1 eV, has peaks of 14 at 2.2 eV and 14 at 3.1 eV.", "Light of 589 nm lies above the direct gap, so the index there is the real part of a complex one, which we haven't tested and which can change fast with the wavelength. The mean index doesn't rise from 656 nm to 486, where it is 3.70 and 3.05, so it has no Abbe number.", "Sunlight (AM1.5G) offers 69.0 mA/cm² above the band gap of 0.13 eV, of which a film 500 nm thick on a mirror, with no reflection at its front, absorbs 68.4 by direct transitions. With only the radiative loss of a perfect absorber with that gap, a film's efficiency would be 0.4%.", "Without the coupling, by the same functional and shift, absorption would reach 1 per μm at 0.26 eV, which is 0.11 eV above its band gap of 0.15 eV; at 589 nm the absorption would be 38 per μm and the index 4.16; a film's efficiency would be 0.6%.", "The coupling could be strong enough here to have inverted the bands, which this crystal's symmetry wouldn't show. If it has, this isn't an ordinary insulator's spectrum.", "The onsets share the error of HSE06's gap. In our tests on 27 semiconductors to which it gave under 1 eV, HSE06 missed the measured gap by 0.2 eV on average."]}, "run_times": {"this_property": ["r²SCAN single point, 2 runs (6 atoms): 4 s (50 k-points) and 7 s (192 k-points) on 4 vCPUs (AMD EPYC).", "r²SCAN single point with band energies, 4 runs (6 atoms, 144 k-points): from 7 s (bands at 19 k-points) to 13 s (bands at 21 k-points) on 4 vCPUs (AMD EPYC), summing to 40 s.", "HSE06 single point with band energies, 4 runs (6 atoms, 72 k-points): from 25 s (bands at 20 k-points) to 64 s (bands at 21 k-points) on 16 vCPUs, summing to 3.1 min.", "r²SCAN+SOC single point with band energies (6 atoms, 72 k-points, with a search for the band edges over many further k-points): 11 s on 16 vCPUs (Intel Xeon).", "r²SCAN+SOC ground state and band symmetries (6 atoms, 72 k-points): 33 s on 16 vCPUs (Intel Xeon).", "r²SCAN+SOC single point with independent-particle optics (6 atoms, 225 k-points, 6,075-point k-mesh for the optics, 156 bands): 5.0 min on 16 vCPUs (AMD EPYC).", "r²SCAN single point with independent-particle optics (6 atoms, 225 k-points, 6,075-point k-mesh for the optics, 78 bands): 2.5 min on 16 vCPUs (Intel Xeon).", "r²SCAN single point with independent-particle optics (6 atoms, 192 k-points, 78 bands, k·p interpolation between the k-points): 22 s on 4 vCPUs (AMD EPYC).", "Together these used 3.1 vCPU-hours."]}}